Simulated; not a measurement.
{"material": "monolayer Bi₂Te₃ on TaC(100)", "family": "contacts to monolayer semiconductors", "design": {"channel": "Bi2Te3", "contact": "TaC", "face": null}, "system": "monolayer Bi₂Te₃ on TaC(100)", "channel": "Bi₂Te₃", "contact": "TaC", "contact_structure": "rock salt", "contact_face": "(100)", "method": "One unstrained sheet on a slab of the contact, relaxed in r²SCAN+rVV10 by our DFT code, with 0.1 eV of Gaussian smearing, from a structure that the learned potential PET-MAD had chosen and relaxed. The Fermi level and the electrostatic potential are from r²SCAN+rVV10 single points in our DFT code. The work of separation is from r²SCAN+rVV10 single points on the whole and its two parts, in our DFT code. The free sheet's HSE06 band edges, from our DFT code, with spin–orbit shifts from HSE06 runs with and without the coupling in our DFT code, are placed by the electrostatic potential at the sheet's innermost atoms. The values are the cells' weighted mean. The check against measurements used spin–orbit shifts from r²SCAN+rVV10 in VASP, and wasn't repeated with the shifts that are used here.", "check_against_measurements": {"summary": "Against published spectra of 18 monolayers on clean conductors (such as those of Bruix et al.), hole barriers were 0.20 eV off (root mean square, and 0.64 at worst), and the change from one channel to another 0.13 eV off, while three monolayer transistors' electron barriers (Xing et al. and Liu et al.) were 0.16 to 0.63 eV under the calculated ones. The change from one contact to another is much less sure: in those spectra it was 0.23 eV off, no better than predicting no change (0.20), and in devices, mostly of thicker flakes that were calculated as one sheet, it was 0.34 eV off against 0.42, a gain that rests on one laboratory's series, with only 5 of 14 large calculated changes measured at half their size or more. One more measured contact gave no result, as its relaxation didn't settle. A later comparison, with one spectrum each of MoSSe, WSSe, PtTe₂, phosphorene, arsenene and PbI₂ (such as that of Sakano et al.), was worse: their hole barriers were 0.38 eV off (0.73 for phosphorene), and a change of channel 0.41 eV, against 0.73 for predicting none. Beyond those, only the dichalcogenides of Mo and W, PtSe₂, InSe and GaSe were compared. The other properties, the metallic compounds and most of the other contacts weren't.", "properties": {"electron barrier": {"bar": "missed, with an error of 0.23 eV in a change of contact in spectra, against 0.20 for predicting no change, though it met the bar in devices and, over all the spectra, for a change of channel", "least_change_taken_as_resolved": "0.45 eV"}, "hole barrier": {"bar": "missed, with an error of 0.23 eV in a change of contact in spectra, against 0.20 for predicting no change, though it met the bar in devices and, over all the spectra, for a change of channel", "least_change_taken_as_resolved": "0.45 eV"}}, "failed": {"a barrier's change between two contacts, against spectra": "an error in a change of 0.23 eV, against a bar of 0.40 and 0.20 for predicting no change, though it beat that against devices"}}, "limits": "This is an ideal, clean and static contact to an undoped sheet, unlike a metal that is evaporated straight onto one. The free sheet's edges are moved rigidly, which leaves out the contact's screening of the gap and the mixing of their states. Barriers read from transistors can be far lower. Only pure Fe, Co and Ni have spin, and no charge density wave is looked for, though a contact's free top layer can relax into one. The sheet can shift one thin slab's work function by up to about 0.3 eV.", "caution": "Some of these results are doubtful; see the notes after them.", "definitions": "The electron barrier is the sheet's conduction edge less the Fermi level, and the hole barrier the Fermi level less its valence edge. The spacing is between the two facing planes of atoms. The work of separation parts the two without letting either relax.", "free_sheet": {"structure": "quintuple layer", "lattice_A": [4.372, 4.372], "ionisation_energy_eV": 5.577, "electron_affinity_eV": 5.139}, "values": {"electron_barrier_eV": -1.045, "hole_barrier_eV": 1.482, "work_function_of_slab_underside_eV": 3.643, "vacuum_level_change_on_adding_sheet_eV": 0.514, "rigid_work_of_separation_J_per_m2": 0.661, "spacing_between_outer_planes_A": 3.044}, "cells": [{"contact_thickness": "4 planes", "contact_strains": [0.0201, -0.0184], "area_A2": 49.66, "weight": 0.5, "values": {"electron_barrier_eV": -1.055, "hole_barrier_eV": 1.492, "work_function_of_slab_underside_eV": 3.624, "vacuum_level_change_on_adding_sheet_eV": 0.526, "rigid_work_of_separation_J_per_m2": 0.629, "spacing_between_outer_planes_A": 3.086}, "largest_force_eV_per_A": 0.038, "structure_from_learned_potential": {"cell_A": [[4.372, 0.0, 0.0], [-2.186, 11.359, 0.0], [0.0, 0.0, 31.477]], "symbols": ["Bi", "Bi", "Te", "Te", "Te", "Bi", "Bi", "Te", "Te", "Te", "Bi", "Bi", "Te", "Te", "Te", "Ta", "Ta", "Ta", "Ta", "Ta", "C", "C", "C", "C", "C", "Ta", "Ta", "Ta", "Ta", "Ta", "C", "C", "C", "C", "C", "Ta", "Ta", "Ta", "Ta", "Ta", "C", "C", "C", "C", "C", "Ta", "Ta", "Ta", "Ta", "Ta", "C", "C", "C", "C", "C"], "positions_A": [[0.48, 8.347, 22.76], [0.415, 10.84, 18.565], [2.618, 9.596, 20.657], [0.429, 8.44, 16.752], [0.55, 10.842, 24.475], [2.715, 12.099, 22.735], [2.727, 14.627, 18.66], [4.96, 13.382, 20.687], [2.565, 12.026, 16.784], [2.682, 14.662, 24.449], [0.51, 15.909, 22.744], [0.536, 18.461, 18.555], [2.659, 17.177, 20.542], [0.642, 15.895, 16.92], [0.463, 18.433, 24.477], [2.187, 2.286, 13.63], [0.01, 0.019, 13.684], [2.184, 6.798, 13.626], [-0.008, 4.545, 13.636], [0.007, 9.073, 13.684], [2.205, 0.002, 13.834], [2.204, 9.087, 13.832], [2.167, 4.544, 13.797], [-0.004, 2.3, 13.818], [-0.007, 6.79, 13.82], [0.0, 2.272, 11.479], [2.186, 0.0, 11.479], [0.0, 6.815, 11.479], [2.186, 4.544, 11.479], [2.186, 9.087, 11.479], [0.0, 0.0, 11.583], [0.0, 9.087, 11.583], [0.0, 4.544, 11.583], [2.186, 2.272, 11.583], [2.186, 6.815, 11.583], [2.186, 2.272, 9.379], [0.0, 0.0, 9.379], [2.186, 6.815, 9.379], [0.0, 4.544, 9.379], [0.0, 9.087, 9.379], [2.186, 0.0, 9.26], [2.186, 9.087, 9.26], [2.186, 4.544, 9.26], [0.0, 2.272, 9.26], [0.0, 6.815, 9.26], [0.0, 2.272, 7.215], [2.186, 0.0, 7.215], [0.0, 6.815, 7.215], [2.186, 4.544, 7.215], [2.186, 9.087, 7.215], [0.0, 0.0, 7.0], [0.0, 9.087, 7.0], [0.0, 4.544, 7.0], [2.186, 2.272, 7.0], [2.186, 6.815, 7.0]]}, "structure_after_dft": {"cell_A": [[4.372, 0.0, 0.0], [-2.186, 11.359, 0.0], [0.0, 0.0, 31.477]], "symbols": ["Bi", "Bi", "Te", "Te", "Te", "Bi", "Bi", "Te", "Te", "Te", "Bi", "Bi", "Te", "Te", "Te", "Ta", "Ta", "Ta", "Ta", "Ta", "C", "C", "C", "C", "C", "Ta", "Ta", "Ta", "Ta", "Ta", "C", "C", "C", "C", "C", "Ta", "Ta", "Ta", "Ta", "Ta", "C", "C", "C", "C", "C", "Ta", "Ta", "Ta", "Ta", "Ta", "C", "C", "C", "C", "C"], "positions_A": [[0.49, 8.341, 22.665], [0.454, 10.834, 18.554], [2.651, 9.579, 20.598], [0.461, 8.395, 16.785], [0.546, 10.844, 24.365], [2.715, 12.104, 22.652], [2.723, 14.645, 18.623], [4.954, 13.377, 20.612], [2.624, 12.062, 16.813], [2.701, 14.638, 24.358], [0.515, 15.896, 22.66], [0.554, 18.43, 18.552], [2.682, 17.168, 20.546], [0.657, 15.893, 16.849], [0.478, 18.422, 24.361], [2.182, 2.283, 13.643], [0.008, 0.012, 13.685], [2.184, 6.803, 13.641], [-0.014, 4.542, 13.657], [0.007, 9.081, 13.684], [2.197, -0.0, 13.807], [2.196, 9.086, 13.807], [2.168, 4.545, 13.77], [-0.004, 2.286, 13.801], [-0.005, 6.802, 13.802], [0.0, 2.272, 11.48], [2.186, 0.0, 11.48], [0.0, 6.815, 11.48], [2.186, 4.544, 11.48], [2.186, 9.087, 11.48], [0.0, 0.0, 11.605], [0.0, 9.087, 11.605], [0.0, 4.544, 11.605], [2.186, 2.272, 11.605], [2.186, 6.815, 11.605], [2.186, 2.272, 9.406], [0.0, 0.0, 9.406], [2.186, 6.815, 9.406], [0.0, 4.544, 9.406], [0.0, 9.087, 9.406], [2.186, 0.0, 9.264], [2.186, 9.087, 9.264], [2.186, 4.544, 9.264], [0.0, 2.272, 9.264], [0.0, 6.815, 9.264], [0.0, 2.272, 7.229], [2.186, 0.0, 7.229], [0.0, 6.815, 7.229], [2.186, 4.544, 7.229], [2.186, 9.087, 7.229], [0.0, 0.0, 7.035], [0.0, 9.087, 7.035], [0.0, 4.544, 7.035], [2.186, 2.272, 7.035], [2.186, 6.815, 7.035]]}}, {"contact_thickness": "5 planes", "contact_strains": [0.0201, -0.0184], "area_A2": 49.66, "weight": 0.5, "values": {"electron_barrier_eV": -1.035, "hole_barrier_eV": 1.472, "work_function_of_slab_underside_eV": 3.662, "vacuum_level_change_on_adding_sheet_eV": 0.503, "rigid_work_of_separation_J_per_m2": 0.693, "spacing_between_outer_planes_A": 3.001}, "largest_force_eV_per_A": 0.028, "structure_from_learned_potential": {"cell_A": [[4.372, 0.0, 0.0], [-2.186, 11.359, 0.0], [0.0, 0.0, 33.717]], "symbols": ["Bi", "Bi", "Te", "Te", "Te", "Bi", "Bi", "Te", "Te", "Te", "Bi", "Bi", "Te", "Te", "Te", "Ta", "Ta", "Ta", "Ta", "Ta", "C", "C", "C", "C", "C", "Ta", "Ta", "Ta", "Ta", "Ta", "C", "C", "C", "C", "C", "Ta", "Ta", "Ta", "Ta", "Ta", "C", "C", "C", "C", "C", "Ta", "Ta", "Ta", "Ta", "Ta", "C", "C", "C", "C", "C", "Ta", "Ta", "Ta", "Ta", "Ta", "C", "C", "C", "C", "C"], "positions_A": [[0.468, 8.352, 25.0], [0.407, 10.845, 20.806], [2.609, 9.6, 22.893], [0.422, 8.444, 18.991], [0.539, 10.846, 26.715], [2.704, 12.102, 24.974], [2.716, 14.63, 20.903], [4.946, 13.384, 22.926], [2.56, 12.032, 19.026], [2.672, 14.665, 26.688], [0.5, 15.913, 24.984], [0.524, 18.466, 20.794], [2.65, 17.183, 22.778], [0.624, 15.896, 19.163], [0.451, 18.438, 26.717], [2.187, 2.286, 15.863], [0.01, 0.019, 15.92], [2.184, 6.798, 15.858], [-0.007, 4.545, 15.868], [0.006, 9.074, 15.921], [2.204, 0.003, 16.074], [2.203, 9.085, 16.07], [2.167, 4.544, 16.037], [-0.005, 2.3, 16.058], [-0.007, 6.789, 16.06], [0.0, 2.272, 13.731], [2.186, 0.0, 13.731], [0.0, 6.815, 13.731], [2.186, 4.544, 13.731], [2.186, 9.087, 13.731], [0.0, 0.0, 13.797], [0.0, 9.087, 13.797], [0.0, 4.544, 13.797], [2.186, 2.272, 13.797], [2.186, 6.815, 13.797], [2.186, 2.272, 11.538], [0.0, 0.0, 11.538], [2.186, 6.815, 11.538], [0.0, 4.544, 11.538], [0.0, 9.087, 11.538], [2.186, 0.0, 11.541], [2.186, 9.087, 11.541], [2.186, 4.544, 11.541], [0.0, 2.272, 11.541], [0.0, 6.815, 11.541], [0.0, 2.272, 9.365], [2.186, 0.0, 9.365], [0.0, 6.815, 9.365], [2.186, 4.544, 9.365], [2.186, 9.087, 9.365], [0.0, 0.0, 9.282], [0.0, 9.087, 9.282], [0.0, 4.544, 9.282], [2.186, 2.272, 9.282], [2.186, 6.815, 9.282], [2.186, 2.272, 7.22], [0.0, 0.0, 7.22], [2.186, 6.815, 7.22], [0.0, 4.544, 7.22], [0.0, 9.087, 7.22], [2.186, 0.0, 7.0], [2.186, 9.087, 7.0], [2.186, 4.544, 7.0], [0.0, 2.272, 7.0], [0.0, 6.815, 7.0]]}, "structure_after_dft": {"cell_A": [[4.372, 0.0, 0.0], [-2.186, 11.359, 0.0], [0.0, 0.0, 33.717]], "symbols": ["Bi", "Bi", "Te", "Te", "Te", "Bi", "Bi", "Te", "Te", "Te", "Bi", "Bi", "Te", "Te", "Te", "Ta", "Ta", "Ta", "Ta", "Ta", "C", "C", "C", "C", "C", "Ta", "Ta", "Ta", "Ta", "Ta", "C", "C", "C", "C", "C", "Ta", "Ta", "Ta", "Ta", "Ta", "C", "C", "C", "C", "C", "Ta", "Ta", "Ta", "Ta", "Ta", "C", "C", "C", "C", "C", "Ta", "Ta", "Ta", "Ta", "Ta", "C", "C", "C", "C", "C"], "positions_A": [[0.496, 8.344, 24.892], [0.449, 10.829, 20.777], [2.646, 9.572, 22.821], [0.473, 8.408, 19.0], [0.566, 10.85, 26.577], [2.737, 12.104, 24.854], [2.748, 14.643, 20.824], [4.988, 13.389, 22.824], [2.611, 12.035, 19.027], [2.716, 14.648, 26.565], [0.532, 15.902, 24.877], [0.582, 18.426, 20.757], [2.695, 17.166, 22.738], [0.718, 15.897, 19.039], [0.476, 18.423, 26.586], [2.182, 2.283, 15.925], [0.012, 0.021, 15.98], [2.183, 6.803, 15.924], [-0.019, 4.542, 15.947], [0.011, 9.073, 15.976], [2.201, 0.003, 16.101], [2.2, 9.082, 16.099], [2.161, 4.546, 16.062], [-0.004, 2.29, 16.095], [-0.007, 6.798, 16.096], [0.0, 2.272, 13.832], [2.186, 0.0, 13.832], [0.0, 6.815, 13.832], [2.186, 4.544, 13.832], [2.186, 9.087, 13.832], [0.0, 0.0, 13.818], [0.0, 9.087, 13.818], [0.0, 4.544, 13.818], [2.186, 2.272, 13.818], [2.186, 6.815, 13.818], [2.186, 2.272, 11.583], [0.0, 0.0, 11.583], [2.186, 6.815, 11.583], [0.0, 4.544, 11.583], [0.0, 9.087, 11.583], [2.186, 0.0, 11.588], [2.186, 9.087, 11.588], [2.186, 4.544, 11.588], [0.0, 2.272, 11.588], [0.0, 6.815, 11.588], [0.0, 2.272, 9.356], [2.186, 0.0, 9.356], [0.0, 6.815, 9.356], [2.186, 4.544, 9.356], [2.186, 9.087, 9.356], [0.0, 0.0, 9.354], [0.0, 9.087, 9.354], [0.0, 4.544, 9.354], [2.186, 2.272, 9.354], [2.186, 6.815, 9.354], [2.186, 2.272, 7.253], [0.0, 0.0, 7.253], [2.186, 6.815, 7.253], [0.0, 4.544, 7.253], [0.0, 9.087, 7.253], [2.186, 0.0, 7.048], [2.186, 9.087, 7.048], [2.186, 4.544, 7.048], [0.0, 2.272, 7.048], [0.0, 6.815, 7.048]]}}], "notes_on_the_results": {"notes": ["in the slab's own method the sheet's conduction edge lies at −0.26 eV from the Fermi level, so with 0.1 eV of smearing electrons enter that band and hold the Fermi level there; the electron barrier uses HSE06's edge with its spin–orbit shift, which lies at −0.79 eV from that one", "a negative electron barrier means that there is none, and its size is overstated, by up to 0.79 eV, since in the slab's own method, which has no spin–orbit coupling, that band begins to fill so much later", "some of the sheet's atoms lie about a bond's length from the contact's, so mixed states may lie in its gap"]}, "run_times": ["starting structure from the learned potential PET-MAD, 2 runs (55 to 65 atoms): 33 to 35 s each on 16 vCPUs (AMD EPYC, Intel Xeon).", "r²SCAN+rVV10 relaxation in our DFT code, 2 runs (55 to 65 atoms): 231 to 324 s each on 16 vCPUs (AMD EPYC, Intel Xeon).", "r²SCAN+rVV10 single point in our DFT code, 2 runs (55 to 65 atoms): 290 to 436 s each on 16 vCPUs (Intel Xeon).", "r²SCAN+rVV10 single points on the whole and its two parts in our DFT code, 2 runs (55 to 65 atoms): 197 to 292 s each on 16 vCPUs (Intel Xeon).", "HSE06 run on the free sheet of Bi₂Te₃ for its spin–orbit shifts, without the coupling, started from r²SCAN, in our DFT code (5 atoms): 61 s on 16 vCPUs (Intel Xeon).", "HSE06 run on the free sheet of Bi₂Te₃ for its spin–orbit shifts, with the coupling, started from r²SCAN, in our DFT code (5 atoms): 1,877 s on 16 vCPUs (Intel Xeon)."]}